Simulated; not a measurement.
{"formula": "ZnMn4N3", "space_group": "P6_3/mmc", "property": "electric field gradients and quadrupole couplings", "method": {"name": "r²SCAN", "program": "dft", "known_error": "In our tests on 74 crystals, none a known magnet or with a U, 83 quadrupole couplings lay typically 10% from the measured ones, but small ones can be far off, and in four salts with nearly degenerate d orbitals Fe's Mössbauer splittings were mostly 1.6 to 3 times too large."}, "notes": ["The gradients are for atoms at rest. Vzz is the tensor's principal value of largest size. A coupling is the size of eQVzz/h, for the isotope's tabulated quadrupole moment Q (Stone, IAEA, INDC(NDS)-0833, 2021). A site's number counts its element's sites in the structure's order.", "The gradients are those of the magnetic state, whose order, uneven filling of the orbitals or slight distortion can give a site a gradient or an asymmetry that the structure's symmetry forbids. Where it makes a site's atoms differ, the largest is given. An NQR line leaves out the hyperfine field of that order, which would split it.", "The remaining notes are on the crystal's structure and ground state.", "r²SCAN can give a metal moments that are too large, or that the real one lacks, and can choose the wrong order.", "r²SCAN's large moments on Mn made several metals' volumes over 5% too large in our tests."], "caution": "Some of these results are doubtful; see the notes after them.", "structure": {"cell": {"a": 2.929, "c": 22.832}, "sites": [["Zn", "2c", "1/3", "2/3", 0.25], ["Mn", "4e", 0, 0, 0.1566], ["Mn", "4f", "1/3", "2/3", 0.0531], ["N", "2a", 0, 0, 0], ["N", "4f", "1/3", "2/3", 0.6069]], "relaxed_in": "r²SCAN", "starting_structure": "a calculated one from the Open Quantum Materials Database"}, "values": {"sites": {"Zn": {"Vzz_1e21_V_per_m2": -5.79, "asymmetry": 0.04, "isotope": "67Zn", "quadrupole_coupling_size_MHz": 17.1, "highest_NQR_line_MHz": 5.12}, "Mn1": {"Vzz_1e21_V_per_m2": 0.86, "asymmetry": 0.8, "Vzz_axis": "at 73° to its shortest bond (to N)", "isotope": "55Mn", "quadrupole_coupling_size_MHz": 6.88, "highest_NQR_line_MHz": 1.88}, "Mn2": {"Vzz_1e21_V_per_m2": 0.8, "asymmetry": 0.38, "Vzz_axis": "towards a neighbouring N", "isotope": "55Mn", "quadrupole_coupling_size_MHz": 6.39, "highest_NQR_line_MHz": 1.86}, "N1": {"Vzz_1e21_V_per_m2": 0.3, "asymmetry": 0.36, "isotope": "14N", "quadrupole_coupling_size_MHz": 0.147, "highest_NQR_line_MHz": 0.123}, "N2": {"Vzz_1e21_V_per_m2": -0.44, "asymmetry": 0.37, "isotope": "14N", "quadrupole_coupling_size_MHz": 0.218, "highest_NQR_line_MHz": 0.184}}}, "ground_state": {"method": "r²SCAN", "program": "dft", "energy_above_hull_meV_per_atom": 32, "magnetic_order": "antiferromagnetic"}, "notes_on_the_results": {"notes": ["At Mn1, a coarser mesh of k-points changes the gradient by 6%.", "By Löwdin's projections, Mn1's d orbitals hold 5.56 electrons, and dxy + dx²−y² − (dxz + dyz)/2 − dz² is +0.03, with z along the axis of Vzz; Mn2's d orbitals hold 5.36 electrons, and dxy + dx²−y² − (dxz + dyz)/2 − dz² is +0.08, with z along the axis of Vzz. These counts move charge from anions to cations, so they compare only between sites with like neighbours, and to about 0.03 electron. A positive imbalance makes Vzz more positive, but uneven p orbitals, which aren't counted, often outweigh it.", "At Zn, N1 and N2, a coarser mesh of k-points may change the gradient by up to a quarter, or by 0.04 × 10²¹ V/m² where it is small.", "Where the asymmetry is near 1, Vzz's sign and axis say little.", "The remaining notes are on the crystal's structure and ground state.", "In its magnetic order, a distortion strains the crystal by up to 0.8% and shifts atoms by up to 0.07 Å, which is averaged out in the structure that is given."]}, "run_times": {"this_property": ["r²SCAN single point with electric field gradients, 2 runs (32 atoms, spin-polarised): 31 s (196 k-points) and 87 s (300 k-points) on 16 vCPUs.", "r²SCAN single point (32 atoms, 280 k-points, spin-polarised): 76 s on 16 vCPUs (AMD EPYC).", "Together these used 52 vCPU-minutes."]}}